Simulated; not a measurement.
{"material": "Two layers of GaSe-type GaTe, parallel", "series": ["Two layers of GaSe-type GaTe, parallel: the biaxial strain changes", "Two layers of GaSe-type GaTe, parallel: the vertical pressure changes", "One layer on GaSe-type GaTe, parallel, on a common lattice: the upper layer changes", "GaSe-type GaTe on one layer, parallel, on a common lattice: the lower layer changes", "Bilayers of one compound, of GaSe's type, in which one layer is the mirror image of the other: the compound changes"], "method": "Plane-wave PAW DFT in VASP, with static nuclei and a dipole correction, for a free-standing stack. It's relaxed in r²SCAN+rVV10 at 480 eV and 9×9 k-points, and again in each of rev-vdW-DF2, optB86b-vdW and LDA, on that method's own lattice. The lattice is the lone layer's. HSE06-D3(BJ) gives single points on the r²SCAN+rVV10 structures, at 350 eV and 6×6 k-points. Levels are generalised Kohn–Sham ones, on the mesh and the lines of symmetry, or for HSE06 on its mesh and at the main method's edges and valleys. Spin–orbit coupling is left out unless it's named, and starts with spin were tried in r²SCAN+rVV10. Each layer's type of structure is assumed, and it may never have been made in that form. The whole upper layer is shifted along the cell's long diagonal, and at each shift only its mean place in the plane is held. Each stacking keeps its symmetry, which in the hollows is threefold. Barriers and stresses are read from a Fourier series through those energies and slopes. Real bilayers switch by moving their walls, so the barrier gives no coercive field. The FFT grids are set by hand, so that compared runs share them, and VASP warns wherever one is under its accurate size.", "definitions": "In the eclipsed stacking the facing anions lie over each other, and the hollow ones are a third and two thirds of the cell's long diagonal from it. A stacking's letters are its planes' sites from the bottom, with capitals for the anions and a space between layers. Two layers are parallel if the sites run the same way from the first plane of each to its second. The binding energy is against the layers alone on the same lattice, per area of one interface, and a spacing is between the facing planes of atoms. The potential's step is the electrostatic potential in the vacuum above less that below, and so is positive where the dipole points up. An electron's vacuum level is that much higher below than above. The polarisation is the dipole per area, which is ε₀ times the step. The moved electrons are those that cross the middle of a gap as the layers are put together.", "known_errors": ["Against measurements, r²SCAN+rVV10's mean absolute error, as a share of their mean, is 16% for the steps of BN's and four dichalcogenides' parallel stacks of 2 to 6 layers (chiefly Wang et al., arXiv:2108.07659, and Cao et al., arXiv:2407.20303; 14 values, mostly too low; 18% in changes between like cases, with 13 of 16 the right way; mark met); 2.8% for a BN bilayer's steps up to 1.7 GPa (arXiv:2609.30491; 5 values, mostly too high; 13% in changes between like cases, with 10 of 10 the right way; mark met); 6% for the splittings at K between the layers of WSe₂ (2 values; 36% in changes between like cases, with 1 of 1 the right way; mark met); 7% for bilayers' shear modes (10 values, mostly too low; 29% in changes between like cases, with 4 of 4 the right way; mark met); 6% for their breathing modes (7 values, mostly too low; 48% in changes between like cases, with 5 of 5 the right way; mark met); 51% for a shear wall's width in WS₂ (Weston et al., arXiv:1911.12664, who don't define it; 1 value, too high; mark missed); 0.3% for hexagonal layers' lattice constants, against their bulk crystals' (11 values, mostly too high; 2.2% in changes between like cases, with 53 of 53 the right way; mark met); 1.6% for the distances between layers' middles, against their bulk crystals' (13 values, mostly too high; 3.4% in changes between like cases, with 67 of 67 the right way; mark met). The marks are our own, and were set beforehand.", "Barriers and binding energies weren't checked against measurements. In an early sample of these bilayers, the bridge's energy differs from the RPA's by 6% (40 cases, and 30% at worst) in r²SCAN+rVV10, and by 77% (40 cases, mostly above, and 124% at worst) in HSE06-D3(BJ). Neither the RPA nor HSE06-D3(BJ) has its own spacings, on which that energy depends steeply.", "The LDA has no long-range dispersion. Its binding energies in an early sample of bilayers differ from r²SCAN+rVV10's by 34% (144 cases, mostly below, and 50% at worst).", "In an early sample, Quantum ESPRESSO differs from VASP by 7% (47 cases, mostly below, and at worst −9.9 against +1.9 mV) in the step, and 11% (56 cases, mostly below, and 18% at worst) in the bridge's energy. Each such percentage is the sum of the differences' sizes over the sum of the values'. A later case can differ by more than the sample's worst.", "A Janus layer's own step differs between the codes through Quantum ESPRESSO's potentials, which were made for PBE. In one MoSSe layer its step is 11% under VASP's with PseudoDojo's and 5% over with SG15's, while harder potentials move VASP's by under 2%.", "Band edges and gaps weren't checked against measurements. These methods' gaps, HSE06's included, are usually under a free layer's quasiparticle gap."], "layers_from_the_bottom": [{"layer": "GaSe-type GaTe", "structure": "of GaSe's type", "r²SCAN+rVV10": {"own_lattice_constant_A": 4.064, "strain_percent": 0.0, "size_of_its_own_step_V": 0.0}}], "symmetry": "The two hollow stackings are each other's mirror images, with the same energy and opposite dipoles. So only the first is listed, and the bridge and the eclipsed stacking have no vertical dipole.", "lattice_constant_A": {"r²SCAN+rVV10": 4.064, "rev-vdW-DF2": 4.094, "optB86b-vdW": 4.083, "LDA": 4.012}, "binding_energy_in_the_lower_hollow_meV_per_A2": {"r²SCAN+rVV10": 14.49, "LDA": 9.96}, "stackings": {"first hollow": {"sites": "AbbA BccB", "spacing_A": {"r²SCAN+rVV10": 3.556, "rev-vdW-DF2": 3.403, "optB86b-vdW": 3.4, "LDA": 3.28}, "potential's_step_mV": {"r²SCAN+rVV10": -39.4, "rev-vdW-DF2": -50.8, "optB86b-vdW": -50.3, "LDA": -60.6, "HSE06-D3(BJ)": -37.4}, "upward_force_left_on_the_upper_layer_eV_per_A_per_cell": {"HSE06-D3(BJ)": -0.121}, "electrons_moved_up_1e12_per_cm2": {"r²SCAN+rVV10": [1.19]}, "rise_of_the_mean_potential_at_the_atoms_between_the_layers_mV": {"r²SCAN+rVV10": -40.9, "rev-vdW-DF2": -52.6, "rev-vdW-DF2 with spin–orbit coupling": -52.4, "optB86b-vdW": -52.0, "LDA": -63.8, "HSE06": -38.1}, "shear_mode_of_rigid_layers_per_cm": {"r²SCAN+rVV10": 11.8, "optB86b-vdW": 13.0, "LDA": 14.1}, "breathing_mode_of_rigid_layers_per_cm": {"r²SCAN+rVV10": 20.5, "rev-vdW-DF2": 21.6, "optB86b-vdW": 21.7, "LDA": 22.3}, "gap_eV": {"r²SCAN+rVV10": 1.267, "rev-vdW-DF2": 0.872, "rev-vdW-DF2 with spin–orbit coupling": 0.773, "optB86b-vdW": 0.907, "LDA": 0.834, "HSE06": 1.661}, "valence_and_conduction_edges_against_the_vacuum_above_eV": {"r²SCAN+rVV10": [-5.156, -3.889], "rev-vdW-DF2": [-5.114, -4.242], "rev-vdW-DF2 with spin–orbit coupling": [-5.01, -4.237], "optB86b-vdW": [-5.081, -4.174], "LDA": [-5.036, -4.203], "HSE06": [-5.351, -3.69]}, "their_places": {"r²SCAN+rVV10": ["0.12 of the way from Γ to K, with 48% and 52% on the layers from the bottom", "M, with 68% and 32% on the layers from the bottom"], "rev-vdW-DF2 with spin–orbit coupling": ["0.12 of the way from Γ to K, with 46% and 54% on the layers from the bottom", "0.08 of the way from M to K, with 70% and 30% on the layers from the bottom"], "HSE06": ["0.12 of the way from Γ to K, with 48% and 52% on the layers from the bottom", "M, with 66% and 34% on the layers from the bottom"]}}, "bridge": {"sites": "midway between the hollows", "energy_over_the_first_hollow_meV_per_cell": {"r²SCAN+rVV10": 17.73, "LDA": 22.21, "HSE06-D3(BJ)": 30.8}, "spacing_A": {"r²SCAN+rVV10": 3.692, "LDA": 3.46}, "upward_force_left_on_the_upper_layer_eV_per_A_per_cell": {"HSE06-D3(BJ)": -0.113}}, "eclipsed": {"sites": "AbbA AbbA", "energy_over_the_first_hollow_meV_per_cell": {"r²SCAN+rVV10": 81.28, "LDA": 80.95, "HSE06-D3(BJ)": 146.7}, "spacing_A": {"r²SCAN+rVV10": 4.325, "rev-vdW-DF2": 4.218, "optB86b-vdW": 4.21, "LDA": 4.182}, "upward_force_left_on_the_upper_layer_eV_per_A_per_cell": {"HSE06-D3(BJ)": -0.089}}}, "sliding_between_the_hollows": {"change_in_the_step_from_the_first_to_the_second_mV": {"r²SCAN+rVV10": 78.8, "rev-vdW-DF2": 101.5, "optB86b-vdW": 100.6, "LDA": 121.1, "HSE06-D3(BJ)": 74.9}, "half_the_change_in_polarisation_pC_per_m": {"r²SCAN+rVV10": 0.349, "rev-vdW-DF2": 0.449, "optB86b-vdW": 0.445, "LDA": 0.536, "HSE06-D3(BJ)": 0.331}, "methods_agree_on_that_change's_sign": "yes", "barrier_from_the_lower_hollow_meV_per_cell": {"r²SCAN+rVV10": 17.73, "LDA": 22.21}, "barrier_from_the_lower_hollow_meV_per_A2": {"r²SCAN+rVV10": 1.24, "LDA": 1.593}, "largest_shear_stress_out_of_the_lower_hollow_MPa": {"r²SCAN+rVV10": 265.0, "LDA": 351.0}}, "lone_wall_between_opposite_domains": {"model": "These are worked out from each method's sliding curve and the layer's stiffness, by the continuum Frenkel–Kontorova model of two flat sheets that share the strain, and not from a cell with a wall in it. A shear wall runs along the slip, and a tensile one across it. The width is the slip over its steepest gradient.", "layer's_C11_and_C12_N_per_m": {"r²SCAN+rVV10": [69.0, 14.5], "rev-vdW-DF2": [59.2, 13.0], "optB86b-vdW": [60.2, 13.4], "LDA": [65.7, 15.0]}, "shear_wall's_energy_eV_per_nm": {"r²SCAN+rVV10": 0.721, "optB86b-vdW": 0.716, "LDA": 0.786}, "shear_wall's_width_nm": {"r²SCAN+rVV10": 4.35, "optB86b-vdW": 3.79, "LDA": 3.65}, "tensile_wall's_energy_eV_per_nm": {"r²SCAN+rVV10": 1.147, "optB86b-vdW": 1.148, "LDA": 1.265}, "tensile_wall's_width_nm": {"r²SCAN+rVV10": 6.92, "optB86b-vdW": 6.07, "LDA": 5.87}}, "r²SCAN+rVV10_along_the_long_diagonal": {"shift_from_the_eclipsed_stacking_A": [0.0, 1.173, 2.346, 2.933, 3.519], "energy_meV_per_cell": [81.28, 52.07, 0.0, 10.11, 17.73], "spacing_A": [4.325, 3.998, 3.556, 3.628, 3.692], "potential's_step_mV": [0.0, -6.5, -39.4, -25.5, 0.0]}, "r²SCAN+rVV10_structure_in_the_first_hollow": {"cell_A": [[3.5194, -2.0319, 0.0], [3.5194, 2.0319, 0.0], [0.0, 0.0, 28.0]], "fractional_positions": {"Te": "0.0000 0.0000 0.2595; 0.0000 0.0000 0.4365; 0.3333 0.3333 0.5635; 0.3333 0.3333 0.7405", "Ga": "0.3333 0.3333 0.3046; 0.3333 0.3333 0.3913; 0.6667 0.6667 0.6086; 0.6667 0.6667 0.6953"}}, "run_times": ["r²SCAN+rVV10 relaxation in VASP, 7 runs (4 to 8 atoms): 113 to 1,229 s each on 8 vCPUs (AMD EPYC, Intel Xeon).", "r²SCAN+rVV10 relaxation in VASP, 4 runs (8 atoms): 745 to 1,378 s each on 16 vCPUs (AMD EPYC).", "r²SCAN+rVV10 single point and bands in VASP (8 atoms): 324 s on 16 vCPUs (AMD EPYC).", "r²SCAN+rVV10 single points in VASP (8 atoms): 860 s on 8 vCPUs (AMD EPYC).", "rev-vdW-DF2 relaxation in VASP, 9 runs (4 to 8 atoms): 48 to 636 s each on 8 vCPUs (AMD EPYC, Intel Xeon).", "rev-vdW-DF2 single point and bands in VASP (8 atoms): 175 s on 16 vCPUs (AMD EPYC).", "rev-vdW-DF2 single point and bands with spin–orbit coupling in VASP (8 atoms): 597 s on 32 vCPUs (AMD EPYC).", "rev-vdW-DF2 single points in VASP (8 atoms): 497 s on 8 vCPUs (AMD EPYC).", "optB86b-vdW relaxation in VASP, 9 runs (4 to 8 atoms): 65 to 531 s each on 8 vCPUs (AMD EPYC, Intel Xeon).", "optB86b-vdW single point and bands in VASP (8 atoms): 288 s on 16 vCPUs (AMD EPYC).", "optB86b-vdW single points in VASP (8 atoms): 636 s on 8 vCPUs (Intel Xeon).", "LDA relaxation in VASP, 9 runs (4 to 8 atoms): 51 to 406 s each on 8 vCPUs (AMD EPYC, Intel Xeon).", "LDA single point and bands in VASP (8 atoms): 114 s on 16 vCPUs (AMD EPYC).", "LDA single points in VASP (8 atoms): 352 s on 8 vCPUs (AMD EPYC).", "HSE06-D3(BJ) single point in VASP, 3 runs (8 atoms): 568 to 1,024 s each on 32 vCPUs (AMD EPYC).", "r²SCAN+rVV10 single points with spin in VASP (8 atoms): 2,892 s on 8 vCPUs (Intel Xeon).", "r²SCAN+rVV10 single points of the layers, together and alone, in VASP (8 atoms): 541 s on 8 vCPUs (AMD EPYC)."]}